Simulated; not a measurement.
{"formula": "MgSnF6", "space_group": "R-3", "property": "Seebeck coefficient against doping and temperature", "of": {"carriers": "electrons"}, "method": {"name": "Boltzmann equation at a constant relaxation time, on r²SCAN's bands with spin–orbit coupling", "program": "The DFT code and BoltzTraP2 26.3.1", "known_error": "In our only tests with gaps over 1 eV in r²SCAN, on three oxides and TiCoSb, whose gaps reach 2.2 eV, it fell short of all 14 measured coefficients, typically by a third."}, "notes": ["BoltzTraP2 interpolated the bands from 91 k-points that symmetry leaves distinct, and misses further points near the edges by about 1 meV.", "Each mass is that of one parabolic band with as many electrons and the same conductivity or Seebeck coefficient.", "The values without an axis are for grains of all orientations side by side.", "While one sign of carrier conducts, the coefficient depends on how the relaxation time changes with energy, and not on its length. The second set of values has scattering in proportion to the density of states, which in doped crystals missed measurements by more, nearly always falling short, and sometimes had the wrong sign.", "The highest power factor is sought among the dopings of 10¹⁷ to 10²¹ per cm³ that give the coefficient the carriers' own sign, and leave the Fermi level within 0.5 eV of the gap.", "Doping only moves the Fermi level in the static crystal's bands, which is crude at 10²¹ per cm³. Phonon drag and polarons are left out, and whether the crystal can be so doped or so heated isn't calculated.", "The remaining notes are on the crystal's structure and ground state.", "The gap of a halide in r²SCAN is typically 25 to 35% too narrow, by our tests."], "caution": "The crystal's structure or ground state is in some doubt; see the notes after the results.", "structure": {"cell": {"a": 5.194, "c": 13.744}, "sites": [["Mg", "3a", 0, 0, 0], ["Sn", "3b", 0, 0, 0.5], ["F", "18f", -0.0006, 0.3875, 0.7503]], "relaxed_in": "r²SCAN", "starting_structure": "a calculated one from the Materials Project"}, "values": {"net_doping_per_cm3": [1e+18, 1e+19, 1e+20, 1e+21], "seebeck_coefficient_microvolt_per_K": {"300 K": [-441, -248, -89, -21], "600 K": [-532, -335, -154, -42], "900 K": [-586, -388, -199, -62]}, "seebeck_coefficient_with_scattering_by_density_of_states_microvolt_per_K": {"300 K": [-391, -202, -60, -8], "600 K": [-482, -287, -112, -17], "900 K": [-534, -337, -152, -27]}, "seebeck_coefficient_by_axis_microvolt_per_K": {"a": {"300 K": [-441, -248, -89, -21], "600 K": [-532, -335, -154, -42], "900 K": [-585, -388, -199, -62]}, "c": {"300 K": [-441, -248, -89, -21], "600 K": [-532, -335, -154, -42], "900 K": [-586, -388, -200, -62]}}, "conductivity_over_relaxation_time_1e18_per_ohm_m_s": {"300 K": [0.041, 0.41, 4.0, 33], "600 K": [0.04, 0.4, 3.9, 32], "900 K": [0.039, 0.39, 3.8, 32]}, "conductivity_over_relaxation_time_by_axis_1e18_per_ohm_m_s": {"a": {"300 K": [0.04, 0.4, 3.9, 32], "600 K": [0.039, 0.39, 3.8, 31], "900 K": [0.038, 0.38, 3.7, 31]}, "c": {"300 K": [0.043, 0.43, 4.2, 34], "600 K": [0.042, 0.42, 4.1, 34], "900 K": [0.041, 0.41, 4.0, 33]}}, "fermi_level_above_the_conduction_band_bottom_eV": {"300 K": [-0.07, 0.0, 0.11, 0.48], "600 K": [-0.19, -0.07, 0.09, 0.48], "900 K": [-0.33, -0.15, 0.06, 0.47]}, "conductivity_mass_in_electron_masses": {"300 K": [0.68, 0.68, 0.71, 0.86], "600 K": [0.7, 0.71, 0.72, 0.87], "900 K": [0.73, 0.73, 0.75, 0.89]}, "seebeck_mass_in_electron_masses": {"300 K": [0.67, 0.67, 0.68, 0.71], "600 K": [0.67, 0.67, 0.68, 0.71], "900 K": [0.68, 0.68, 0.69, 0.71]}, "highest_power_factor_over_relaxation_time_1e10_W_per_m_K2_s": {"300 K": 3.4, "600 K": 9.3, "900 K": 16}, "doping_at_that_power_factor_per_cm3": {"300 K": 5e+19, "600 K": 1e+20, "900 K": 2e+20}, "seebeck_coefficient_at_that_power_factor_microvolt_per_K": {"300 K": -131, "600 K": -136, "900 K": -139}, "gap_of_these_bands_eV": 6.31}, "ground_state": {"method": "r²SCAN", "program": "dft", "energy_above_hull_meV_per_atom": 0, "magnetic_order": "none"}, "notes_on_the_results": {"notes": ["The bands have a gap of 6.31 eV, against a gap of 6.32 eV without spin–orbit coupling.", "Within 0.3 eV of their bottom, the conduction bands have minima at Γ (one valley).", "The remaining notes are on the crystal's structure and ground state.", "Learned potentials relaxed some other structures of this formula and put them higher, and DFT didn't calculate them, so one may still be lower."]}, "run_times": {"this_property": ["r²SCAN+SOC single point with band energies, 2 runs (8 atoms, 98 k-points): 6 s (bands at 52 k-points) and 7 s (bands at 60 k-points) on 16 vCPUs (AMD EPYC).", "r²SCAN+SOC single point with band energies (8 atoms, 98 k-points, bands at 3 k-points): 8 s on 4 vCPUs (Intel Xeon).", "BoltzTraP2, band interpolation and Boltzmann transport (8 atoms, 12 bands, 91 irreducible k-points): 13 s on 4 vCPUs (Intel Xeon).", "BoltzTraP2, band interpolation and search for valleys (8 atoms, 12 bands, 91 irreducible k-points): 4 s on 4 vCPUs (Intel Xeon).", "Together these used 5.1 vCPU-minutes."]}}